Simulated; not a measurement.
{"step": "CH3C(CH2)NH2* → CH2C(CH2)NH2* + H*", "covered_by": "Si*, 18 in the cell, or 15.6 a nm²", "face": "NiSi₂(111)", "about": "Part of a network of reactions for the thermal atomic layer deposition of NiSi2 on itself. The slab was cut from the crystal at rev-vdW-DF2's lattice (a = 5.437 Å), and is 10.9 Å thick, with its lowest 50% of atoms held and Si outermost. In rev-vdW-DF2 it had the lowest surface energy of 18 endings of 9 low-index faces that aren't polar, each in its smallest cell, at chemical potentials midway between those of the film's equilibria with its two neighbouring solids. In rev-vdW-DF2's tests of this slab with Cl, CO and an adatom, a finer k-mesh than the energies' moved an energy of adsorption by up to 0.02 eV (2.5%), a wider cell (where the site was the same) by 0.009 eV (1.1%), and more held layers by 0.01 eV (1.2%), where the percentages are of those energies' mean size.", "method": "Plane-wave PAW DFT in our DFT code. rev-vdW-DF2 made the structures and vibrations, from starts that learned potentials proposed, and r²SCAN+rVV10, optB88-vdW and RPBE are single points on those structures. optB88-vdW is close kin to rev-vdW-DF2, so their agreement shows little. RPBE has no dispersion, so it binds large fragments too weakly, to the slab and to each other. A star marks what is adsorbed. Energies are electronic, with no zero-point energy unless they say so. PET-MAD ran with D3 dispersion. The slab is Ni36Si72, with its lowest 54 atoms held, in a cell of 1.15 nm² by 30 Å, with a dipole correction. Its k-mesh is 2×2 shifted for structures and 3×3 shifted for energies, which are extrapolated from a Gaussian smearing of 0.2 eV. Each energy had a search for lower electronic states. rev-vdW-DF2's also tested for a magnet, and the other methods have spin only where it found one. In a bond or a structure the slab's atoms are marked (s) and the layer's (l), and z is from the slab's highest atom under the layer alone. Atoms count as bonded within 1.22 times the sum of their covalent radii plus 0.1 Å, and hollows of different stacking aren't told apart. Wavenumbers are with the slab held still, so by the reduced mass the stretch of a bond to one of its atoms is too low, by up to about half where that atom is much the lighter. The layer is held still too, so the stretch of a heavy atom's bond to one of its light atoms can be several times too low. The layer serves as the surface. Its atoms stay near their places in the lowest arrangement found in which all touch the slab, and none of the slab's moves by over about 1.8 Å. Each energy is taken against that layer alone. Whatever the equation names is added to the whole layer. Whether such a layer would form, or last at a process's temperature, isn't tested here. Each reactant and product is at its lowest found, in a cell of its own with the whole layer.", "the_layer_alone_in_rev-vdW-DF2": {"copies_by_their_bonds": {"Si to 1 Ni and 3 Si": 9, "Si to 1 Si": 9}, "contacts_of_bonding_length_between_copies": {"Si–Si": 27}}, "search": "The learned potential PET-MAD began 18 scans and 40 guesses with the bonds half made, and refined the lowest. DFT tried 2 of its lowest paths, and a lower one may exist. Moves between sites are taken to be faster than the step.", "known_errors": ["Against 15 barriers of small molecules on Ru, Rh, Ir and NiAl, derived from measurements (three are those of functionals that match molecular beams, one of them RPBE), the mean absolute error was 0.41 eV (46% of the mean size) in rev-vdW-DF2, 0.50 (55%) in r²SCAN+rVV10, 0.35 (39%) in optB88-vdW and 0.16 (18%) in RPBE. On average rev-vdW-DF2 put the 7 from the gas 0.56 eV (77%) too low, the 5 splittings on the surface 0.29 eV (31%) too low and the 3 recombinations 0.28 eV (22%) too high. In rev-vdW-DF2, 29 differences between them of over 0.2 eV (0.87 on average) were 58% off, and 86% had the right sign. So rev-vdW-DF2 missed our pass mark (0.2 eV and 25%, with differences under 50% off and 85% right in sign). RPBE met it. Trends between faces are barely tested. No measured case had a halogen, a precursor or a large ligand, or was on Mo or a silicide.", "That check is of clean faces. Among spectators only two values were checked, water's binding among O on Ru and CO's barrier to burning among O on Rh (with 0.44 of a layer, against the measured 0.5), and the mean absolute error was 0.18 eV (20% of the mean size) in rev-vdW-DF2, 0.33 (37%) in r²SCAN+rVV10, 0.18 (21%) in optB88-vdW and 0.27 (30%) in RPBE. These are too few for a pass.", "A lower arrangement may exist. A fragment that is no step's reactant has seldom had such a start.", "Of 161 random states and tops on covered faces, a search twice as long from another seed found one lower by over 0.1 eV for 29 (18%), by 1.12 eV at most, and only a higher one for 25. It found one for 1 of the 2 that had none.", "In 14 random cases with no spin in the narrower cells, VASP's r²SCAN+rVV10 gave the saddles' heights over their two ends within 0.008 eV of this program's on average (1.0% of their mean size), and 0.04 eV at worst."], "outcome": "The top is a saddle that was converged on DFT's forces, with a negative curvature along its mode. DFT relaxations from its two sides gave the structures before and after it. Those could stop at 0.05 eV/Å, so either may be a shelf and no true minimum.", "top_above_the_reactants_eV": {"covered": {"rev-vdW-DF2": 0.51, "r²SCAN+rVV10": 0.53, "optB88-vdW": 0.5, "RPBE": 0.49, "range": "0.04 eV, 8% of their mean size (0.03 eV without RPBE)"}, "clean": {"rev-vdW-DF2": 0.6, "r²SCAN+rVV10": 0.59, "optB88-vdW": 0.58, "RPBE": 0.64}}, "top_above_the_free_molecule_eV": {"covered": {"rev-vdW-DF2": -0.6, "r²SCAN+rVV10": -0.69, "optB88-vdW": -0.83, "RPBE": 0.22, "range": "1.05 eV, 179% of their mean size (0.23 eV without RPBE)", "signs": "differ, but only by RPBE's"}, "clean": {"rev-vdW-DF2": -0.54, "r²SCAN+rVV10": -0.75, "optB88-vdW": -0.57, "RPBE": 0.29}}, "top_above_the_products_eV": {"covered": {"rev-vdW-DF2": 0.83, "r²SCAN+rVV10": 0.94, "optB88-vdW": 0.98, "RPBE": 0.67, "range": "0.31 eV, 36% of their mean size (0.15 eV without RPBE)"}, "clean": {"rev-vdW-DF2": 0.87, "r²SCAN+rVV10": 1.0, "optB88-vdW": 0.87, "RPBE": 0.76}}, "reaction_energy_eV": {"covered": {"rev-vdW-DF2": -0.32, "r²SCAN+rVV10": -0.41, "optB88-vdW": -0.48, "RPBE": -0.18, "range": "0.30 eV, 86% of their mean size (0.16 eV without RPBE)", "signs": "agree"}, "clean": {"rev-vdW-DF2": -0.27, "r²SCAN+rVV10": -0.41, "optB88-vdW": -0.29, "RPBE": -0.12}}, "rise_of_the_top_from_the_clean_face_eV": {"rev-vdW-DF2": -0.05, "r²SCAN+rVV10": 0.06, "optB88-vdW": -0.26, "RPBE": -0.07, "range": "0.32 eV, 291% of their mean size (0.32 eV without RPBE)", "signs": "differ"}, "rates": {"about": "By transition-state theory, at kT/h over the highest in free energy of the top and the two sides, with no tunnelling, diffusion or count of equivalent paths. Where two fragments meet, a constant is per site, and is to be multiplied by both coverages. The adsorbate's atoms vibrate harmonically on a rigid slab, with imaginary modes and those under 50 cm⁻¹ raised to that, which understates the entropy of what is loosely bound. They leave out the layer's own vibrations and the entropy of its arrangements.", "°C": [200, 300, 400], "forward": {"rev-vdW-DF2_zero_point_change_to_the_top_eV": -0.17, "rev-vdW-DF2_prefactor_over_the_top_at_300_°C_per_s": "2.4e+12", "log10_rate_constant_per_s": {"rev-vdW-DF2": [8.6, 9.3, 9.8], "r²SCAN+rVV10": [8.4, 9.2, 9.7], "optB88-vdW": [8.8, 9.5, 10.0], "RPBE": [8.9, 9.5, 10.0], "range": [0.5, 0.3, 0.3], "range_without_RPBE": [0.4, 0.3, 0.3]}}, "backward": {"rev-vdW-DF2_zero_point_change_to_the_top_eV": -0.08, "rev-vdW-DF2_prefactor_over_the_top_at_300_°C_per_s": "3.6e+13", "log10_rate_constant_per_s": {"rev-vdW-DF2": [5.4, 6.9, 8.0], "r²SCAN+rVV10": [4.3, 6.0, 7.2], "optB88-vdW": [3.9, 5.6, 6.9], "RPBE": [7.2, 8.4, 9.2], "range": [3.3, 2.8, 2.3], "range_without_RPBE": [1.5, 1.3, 1.1]}}, "from_the_gas": {"about": "Of an ideal gas that is trapped at every collision, and then either leaves or takes this step, on 15 sites a nm².", "collisions_per_site_and_s_at_10_Pa": [11000.0, 9700.0, 9000.0], "log10_chance_per_collision": {"rev-vdW-DF2": [0.0, 0.0, -0.1], "r²SCAN+rVV10": [0.0, 0.0, 0.0], "optB88-vdW": [0.0, 0.0, 0.0], "RPBE": [-6.2, -5.9, -5.6], "range": [6.2, 5.9, 5.6], "range_without_RPBE": [0.0, 0.0, 0.1]}}}, "in_rev-vdW-DF2": {"apart": {"CH3C(CH2)NH2*": "C to 1 Si", "CH2C(CH2)NH2*": "C to 1 Si (×2)", "H*": "H to 1 Si"}, "along_the_path": {"before": {"eV_against_the_top_on_the_structures_mesh": -0.47, "parting_C5–H8_Å": 1.12, "bonded": "C to 1 Si"}, "top": {"eV_against_the_top_on_the_structures_mesh": 0.0, "parting_C5–H8_Å": 1.6, "bonded": "C to 1 Si; H to 1 Si"}, "after": {"eV_against_the_top_on_the_structures_mesh": -0.43, "parting_C5–H8_Å": 2.86, "bonded": "C to 1 Si; H to 1 Si"}}, "at_the_top": {"bonds_to_the_slab_Å": {"C1–Si(l)": [1.95], "H8–Si(l)": [1.69]}, "own_bonds_Å": {"C1–C4": 1.49, "C4–C5": 1.39, "C4–N9": 1.36}, "bader_charge_e": -0.64, "bader_charges_e": {"C1": -0.59, "C4": 0.45, "C5": -0.08, "N9": -1.13}, "work_function_eV": {"the_layer_alone": 4.77, "with_it": 3.85}, "wavenumbers_cm-1": "816i 55 86 117 143 277 342 399 428 458 504 595 639 738 783 864 941 1007 1046 1081 1099 1170 1352 1398 1414 1534 1601 2951 3020 3042 3129 3431 3548", "structure_Å": "C1 0.00 0.00 4.98; H2 -0.58 0.84 5.39; H3 -0.43 -0.94 5.38; C4 1.44 0.11 5.34; C5 2.08 1.33 5.55; H6 3.04 1.33 6.07; H7 1.47 2.22 5.70; H8 2.85 1.79 4.22; N9 2.15 -1.06 5.34; H10 3.16 -1.04 5.33; H11 1.71 -1.92 5.02; Si(l) -0.28 -0.04 3.05; Si(l) 3.46 2.15 2.69"}}, "doubts": ["Some of these results are doubtful; see the notes after them."], "notes_on_the_results": {"doubts": ["CH3C(CH2)NH2* moves an atom of the slab or the layer by 1.31 Å, so it doesn't simply lie on the face as that was cut.", "CH2C(CH2)NH2* moves an atom of the slab or the layer by 1.35 Å, so it doesn't simply lie on the face as that was cut.", "The top moves an atom of the slab or the layer by 1.39 Å, so it doesn't simply lie on the face as that was cut."]}, "run_times": ["a search for a fragment's layers with the learned potential PET-MAD (129 atoms): 3,088 s on 16 vCPUs (AMD EPYC).", "anneals by molecular dynamics, and relaxations with a learned potential, and not DFT (126 atoms): 99 s on one shared H100.", "relaxations with a learned potential, and not DFT (126 atoms): 1 s on one shared H100.", "rev-vdW-DF2 relaxation of a slab in our DFT code, 2 runs (126 atoms): 89 to 101 s each on 16 vCPUs (AMD EPYC).", "rev-vdW-DF2 single point on a slab in our DFT code, with a search for lower electronic states, 4 runs (126 to 137 atoms): 62 to 525 s each on 16 vCPUs (AMD EPYC, Intel Xeon).", "a search for a fragment's poses with the learned potential PET-MAD (137 atoms): 1,020 s on 16 vCPUs (AMD EPYC).", "a search for a step's saddles with the learned potential PET-MAD (137 atoms): 1,197 s on 16 vCPUs (AMD EPYC).", "rev-vdW-DF2 search for a saddle and its ends in our DFT code, with the learned potential PET-MAD choosing the steps (137 atoms): 902 s on 16 vCPUs (AMD EPYC).", "r²SCAN+rVV10 single point on a slab in our DFT code, with a search for lower electronic states, 2 runs (126 to 137 atoms): 379 to 443 s each on 16 vCPUs (Intel Xeon).", "optB88-vdW single point on a slab in our DFT code, with a search for lower electronic states, 2 runs (126 to 137 atoms): 138 to 143 s each on 16 vCPUs (Intel Xeon).", "RPBE single point on a slab in our DFT code, with a search for lower electronic states, 2 runs (126 to 137 atoms): 51 to 53 s each on 16 vCPUs (AMD EPYC).", "rev-vdW-DF2 force constants of an adsorbate by finite differences in our DFT code, 2 runs (137 atoms): 687 to 757 s each on 16 vCPUs (AMD EPYC)."]}